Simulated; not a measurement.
{"formula": "BaAu6Al", "space_group": "R-3m", "property": "orbital make-up of the electronic states", "method": {"name": "r²SCAN, with Löwdin's projections of the states", "program": "our DFT code", "known_error": "In our tests on 61 crystals, our DFT code and VASP agreed within 0.05 eV on a centre and 1 point on a share nine times in ten, but another choice of orbitals often changes a share by 10 to 60% of itself, and typically moves a centre by 0.1 eV, or by 0.3 for an early metal's d and 0.7 for a metal's p."}, "notes": ["Our DFT code projects the states on free atoms' orbitals, made orthogonal by Löwdin's method, and our own script averages over energy, so counts and shares are approximate.", "A shell's centre is the mean energy of the middle 80% of its filled states, over all its element's atoms, and its marks are the means around their 10% and 90% points. Its count includes its share of the bonds, so a formally empty shell has one too.", "Energies are from the Fermi level, and states are counted down to −12 eV, or −17 for Ba 5p and Al 3p. A shell may have gaps between its marks, so its centre is a mean and needn't be a level. Weight in a distant band can pull a mark far out, and the centre too.", "Densities of states are of both spins, and are converged to about 5%, except beside narrow peaks and in dips. Those at the Fermi level are averaged over about 0.1 eV, so beside a steep edge they take in its tail.", "The empty d shell of Ba is projected on for the shares, and not for the counts.", "The d shell of Ba is wide enough to take in part of the neighbours' states, so its weight at the Fermi level can be too high.", "These states are calculated without spin–orbit coupling, which would split Au 5d and Ba 5p."], "caution": "Some of these results are doubtful; see the notes after them.", "structure": {"cell": {"a": 6.891, "c": 13.143}, "sites": [["Ba", "3a", 0, 0, 0], ["Au", "18h", 0.1341, 0.8659, 0.2312], ["Al", "3b", 0, 0, 0.5]], "relaxed_in": "r²SCAN", "starting_structure": "a calculated one from the Alexandria database"}, "values": {"filled_shells": {"Ba 5p": {"electrons_per_atom": 6.0, "centre_eV": -13.63, "lower_mark_eV": -13.7, "upper_mark_eV": -13.4}, "Au 5d": {"electrons_per_atom": 9.8, "centre_eV": -4.34, "lower_mark_eV": -5.8, "upper_mark_eV": -2.7}, "Al 3p": {"electrons_per_atom": 2.4, "centre_eV": -3.92, "lower_mark_eV": -6.7, "upper_mark_eV": -0.7}}, "states_at_the_fermi_level_per_eV_per_atom": 0.22, "mean_states_per_eV_per_atom_in_ranges_from_the_fermi_level": {"−1.5 to 0 eV": 0.29, "−0.3 to 0 eV": 0.19, "0 to 0.3 eV": 0.31, "0 to 1.5 eV": 0.33}, "shares_at_the_fermi_level_percent": {"Al 3p": 17, "Au 5d": 15, "Ba 5d": 13, "the rest": 54}, "states_at_the_fermi_level_per_eV_per_atom_of_its_element": {"Ba 5d": 0.24, "Au 5d": 0.044, "Al 3p": 0.3}}, "ground_state": {"method": "r²SCAN", "program": "our DFT code", "energy_above_hull_meV_per_atom": 51, "magnetic_order": "none"}, "notes_on_the_results": {"notes": ["Within 1.5 eV of the Fermi level the density of states, per eV and atom and averaged over about 0.1 eV, is highest (0.50) at +1.45 eV. Within 1.5 eV of the Fermi level it is lowest (0.19) at −0.20 eV.", "The rest of the states lies in shells that aren't named, such as most elements' outer s, or in no orbital, as between the atoms. At the Fermi level it is so large that the named shells are a poor description. Most metals' empty p shells aren't projected on, so their neighbours' counts and shares take in part of that weight."]}, "run_times": {"this_property": ["Our DFT code, r²SCAN single point with density of states, 2 runs (8 atoms, 7×7×7 k-mesh, 12×12×12 k-mesh for the density of states): 15 s each on 16 vCPUs (AMD EPYC).", "Of these, the runs added for the analysis of the shells (methods run: r²SCAN) used 4.0 vCPU-minutes.", "Of these, the runs added for the analysis of the Fermi level (methods run: r²SCAN) used 4.0 vCPU-minutes.", "A calculation may also rest on runs that weren't added for it."]}}